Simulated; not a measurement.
{"formula": "Ba3UZr2O9", "space_group": "P-3m1", "property": "magnetic ordering temperature, exchange couplings and magnons", "method": {"name": "r²SCAN+U (U = 1 eV on uranium) fit to collinear orders' energies, with a classical Monte Carlo", "program": "The DFT code and UppASD 6.0.2", "known_error": "Our tests had too few crystals with such spins to give its error."}, "notes": ["These values belong to the calculated collinear order, which may well not be the real one, and another order would have others.", "The couplings are from the energies of collinear orders, with the relaxed crystal held. 6 runs were made, in cells of up to 30 atoms. The k-meshes have 18 to 36 points.", "The Curie–Weiss temperature is much rougher than an ordering temperature, and can have the wrong sign where couplings compete.", "With the same couplings, quantum spins S would have mean-field and Curie–Weiss temperatures (S + 1)/S times as large as these classical ones.", "With a U the couplings and magnons may still be too strong. Classical spins order too low, which can hide that in the temperature.", "The remaining notes are on the crystal's structure and ground state.", "The ground state's moments on uranium are the spins alone, without the orbital moments that spin–orbit coupling brings. The real moments on uranium, and their order, may be quite different, or they may vanish.", "In our tests on UO₂, CeO₂ and CeF₃, the gap in r²SCAN+U was about 1 to 3 eV too narrow (against the measured gaps in Chen and Kaltsoyannis, J. Phys. Chem. C 126, 11426, 2022; Lukens et al., Chemical Science, 2023; and Itoh et al., Journal of Luminescence, 2009).", "With spin–orbit coupling a gap in r²SCAN+U is usually too narrow, so it needn't be nearer the real one than the gap without.", "r²SCAN+U can choose the wrong magnetic order, or give one to a crystal that really has none."], "caution": "The crystal's structure or ground state is in some doubt; see the notes after the results.", "structure": {"cell": {"a": 6.05, "c": 7.478}, "sites": [["Ba", "1a", 0, 0, 0], ["Ba", "2d", "1/3", "2/3", 0.3236], ["U", "1b", 0, 0, 0.5], ["Zr", "2d", "1/3", "2/3", 0.8395], ["O", "3e", 0.5, 0, 0], ["O", "6i", 0.1712, 0.8288, 0.6776]], "relaxed_in": "r²SCAN+U (U = 1 eV on uranium)", "starting_structure": "a calculated one from the Alexandria database"}, "values": {"curie_temperature_K": null}, "ground_state": {"method": "r²SCAN+U", "program": "dft", "energy_above_hull_meV_per_atom": 20, "magnetic_order": "ferromagnetic", "kind_of_order_is_decided_in_this_method": false}, "notes_on_the_results": {"notes": ["Because of the f moments of U, none of the figures below is given as a value.", "They are fitted to E = −Σ J e·e over pairs of unit vectors, so a positive J favours parallel spins. There are 2 couplings, out to 7.5 Å, which take in those of longer bonds. The fit misses the energies by 0.03 meV per spin, where those energies span 0.58 meV per spin. So large a misfit could hide weak couplings that matter, so the results are rough. The spins are U 2.0 μB, by the orders' net moments. Spin–orbit coupling is left out, and the functional describes the f moments of U badly, so what follows may be far from the truth. One of the orders lies 0.11 meV per spin below the calculated order.", "The chief couplings in meV, each with the first atom's number of such neighbours: U–U +0.12 (6 at 6.05 Å), −0.06 (2 at 7.48 Å).", "All of one atom's couplings add up to: U +0.59 meV.", "Cooled in UppASD, the model ends in another collinear order, 0.11 meV per spin below this order. That gain is 27.9% of the cooled state's energy. In that state the U–U pairs at 7.48 Å that are parallel in this order have a mean cosine of −1.00.", "In a classical Monte Carlo (UppASD) the cooled state orders at 2.3 K, against 3.2 K in mean field. That state isn't the collinear order that was calculated. The Curie–Weiss temperature is +2.3 K for these classical spins.", "The remaining notes are on the crystal's structure and ground state.", "The magnetic order is undecided, since the lowest states are too close to rank with confidence.", "The gap depends on the order: in r²SCAN+U and on the same k-points, another state, with opposed spins and no net moment, has a gap that is 0.06 eV wider."]}, "run_times": {"this_property": ["r²SCAN+U single point, 6 runs (30 atoms, spin-polarised): from 17 s (18 k-points) to 42 s (24 k-points) on 16 vCPUs, summing to 2.5 min.", "UppASD, classical Heisenberg Monte Carlo temperature scan with the model's ground state (1 spin and 4 couplings per cell, supercells of some thousands of spins): 21 s on 16 vCPUs (AMD EPYC).", "Together these used 46 vCPU-minutes."]}}